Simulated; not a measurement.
{"material": "amorphous Sn₀.₉Al₀.₁O₁.₉₅ on GaN", "family": "amorphous insulators on GaN and silicon carbide", "design": {"channel": "GaN", "host": "Sn", "guest": "Al", "share": 0.1, "nitrogen": 0}, "what": "one periodic stack of amorphous Sn₀.₉Al₀.₁O₁.₉₅ and GaN(0001), with two interfaces", "formula": "Al4Ga120Sn36H18N120O87", "method": "Quenched from the melt with the learned potential PET-MAD, and partly relaxed in r²SCAN with the channel's inner planes held. The barriers use this stack's line-up, HSE06 edges for the channel, and dielectric-dependent PBE0 edges for the vibrating glass. The channel is two mirrored halves, whose backs are capped with hydrogen and face each other across a gap.", "check_against_measurements": {"summary": "Barriers for holes were compared with 18 photoemission values from three groups, mostly of simple oxides on GaN. A change of insulator within one group's values was 0.63 eV off, against 1.03 eV for predicting no change, but among the metal oxides alone it was hardly better than predicting no change. Barriers for electrons failed the same check (1.6 eV off, no better than no change), and oxynitrides, the interface's own dipole and the other properties are unchecked.", "properties": {"barrier for holes": {"bar": "missed, with an error in a change of 0.63 eV, where 0.5 was allowed and predicting no change gives 1.03", "least_change_taken_as_resolved": "0.65 eV"}}, "failed": {"barrier for electrons": "an error in a change of 1.63 eV, against a bar of 0.50 and 1.60 for predicting no change"}}, "known_limit": "Against 12 measured cases on GaN and SiC, ten of this method's conduction edges were within about 0.8 eV, as often high as low. MgO's was about 3 eV too low, and that of an oxide of Al and Ti 1.5 eV too high. So a change in the barrier for electrons between insulators was no better than predicting none.", "caveats": ["By our own rule, a cell is partly crystallised if its cations' strongest Bragg peak is over half a perfect crystal's. Glassy ones have 0.15 to 0.4 of it, and some lie between.", "The hybrid's gaps of these glasses can miss those of real films by about 2 eV either way. Silica's is 9.9 eV against a measured 8.9 (Afanas'ev and Stesmans, 2000), and MgO's barriers on GaN are 2.3 eV for holes and 0.1 for electrons, against a measured 1.2 and 2.8 (Supardan and colleagues, 2019)."], "quench_ps": 13.8, "partly_crystallised": false, "strongest_bragg_peak_of_the_cations": 0.269, "barriers_ev": {"electrons": -0.823, "holes": 0.916}, "r2scan_gap_at_one_k_point_ev": 1.747, "largest_force_left_ev_angstrom": 0.091, "structure_from_learned_potential": {"lattice_angstrom": [[9.567, 5.524, 0.0], [-9.567, 5.524, 0.0], [0.0, 0.0, 48.558]], "sites_fractional": [["Ga", 0.0042, 0.4982, 0.5779], ["Ga", 0.1672, 0.8302, 0.5758], ["Ga", 0.0068, 0.9994, 0.5804], ["Ga", 0.164, 0.3295, 0.5764], ["Ga", 0.3328, 0.662, 0.5787], ["Ga", 0.3389, 0.1707, 0.5771], ["Ga", 0.5014, 0.5022, 0.5776], ["Ga", 0.6663, 0.8338, 0.5804], ["Ga", 0.497, 0.9974, 0.5772], ["Ga", 0.6694, 0.3364, 0.5771], ["Ga", 0.8317, 0.6669, 0.5757], ["Ga", 0.8306, 0.166, 0.5803], ["N", 0.1681, 0.6634, 0.5639], ["N", 0.3324, 0.0008, 0.5643], ["N", 0.1683, 0.1642, 0.5648], ["N", 0.3313, 0.4968, 0.5644], ["N", 0.4994, 0.8303, 0.5651], ["N", 0.5038, 0.3365, 0.5639], ["N", 0.6664, 0.6704, 0.564], ["N", 0.8375, 0.0007, 0.5674], ["N", 0.6649, 0.1657, 0.5648], ["N", 0.8384, 0.5017, 0.5646], ["N", 0.0016, 0.8343, 0.5643], ["N", 0.9959, 0.328, 0.5643], ["Ga", 0.1669, 0.6656, 0.5242], ["Ga", 0.3336, 0.0004, 0.5242], ["Ga", 0.1664, 0.1657, 0.5246], ["Ga", 0.3332, 0.5, 0.5245], ["Ga", 0.5001, 0.8323, 0.5249], ["Ga", 0.5007, 0.3341, 0.5242], ["Ga", 0.6661, 0.6677, 0.5243], ["Ga", 0.834, 0.0001, 0.526], ["Ga", 0.6668, 0.1665, 0.5247], ["Ga", 0.8344, 0.5002, 0.5243], ["Ga", 0.0003, 0.8343, 0.5243], ["Ga", 0.9987, 0.3321, 0.5245], ["N", 0.0, 0.5, 0.5111], ["N", 0.1667, 0.8333, 0.5111], ["N", 0.0, 0.0, 0.5111], ["N", 0.1667, 0.3333, 0.5111], ["N", 0.3333, 0.6667, 0.5111], ["N", 0.3333, 0.1667, 0.5111], ["N", 0.5, 0.5, 0.5111], ["N", 0.6667, 0.8333, 0.5111], ["N", 0.5, 0.0, 0.5111], ["N", 0.6667, 0.3333, 0.5111], ["N", 0.8333, 0.6667, 0.5111], ["N", 0.8333, 0.1667, 0.5111], ["Ga", 0.0, 0.5, 0.4708], ["Ga", 0.1667, 0.8333, 0.4708], ["Ga", 0.0, 0.0, 0.4708], ["Ga", 0.1667, 0.3333, 0.4708], ["Ga", 0.3333, 0.6667, 0.4708], ["Ga", 0.3333, 0.1667, 0.4708], ["Ga", 0.5, 0.5, 0.4708], ["Ga", 0.6667, 0.8333, 0.4708], ["Ga", 0.5, 0.0, 0.4708], ["Ga", 0.6667, 0.3333, 0.4708], ["Ga", 0.8333, 0.6667, 0.4708], ["Ga", 0.8333, 0.1667, 0.4708], ["N", 0.1667, 0.6667, 0.4577], ["N", 0.3333, 1.0, 0.4577], ["N", 0.1667, 0.1667, 0.4577], ["N", 0.3333, 0.5, 0.4577], ["N", 0.5, 0.8333, 0.4577], ["N", 0.5, 0.3333, 0.4577], ["N", 0.6667, 0.6667, 0.4577], ["N", 0.8333, 1.0, 0.4577], ["N", 0.6667, 0.1667, 0.4577], ["N", 0.8333, 0.5, 0.4577], ["N", 0.0, 0.8333, 0.4577], ["N", 1.0, 0.3333, 0.4577], ["Ga", 0.1667, 0.6667, 0.4174], ["Ga", 0.3333, 1.0, 0.4174], ["Ga", 0.1667, 0.1667, 0.4174], ["Ga", 0.3333, 0.5, 0.4174], ["Ga", 0.5, 0.8333, 0.4174], ["Ga", 0.5, 0.3333, 0.4174], ["Ga", 0.6667, 0.6667, 0.4174], ["Ga", 0.8333, 1.0, 0.4174], ["Ga", 0.6667, 0.1667, 0.4174], ["Ga", 0.8333, 0.5, 0.4174], ["Ga", 0.0, 0.8333, 0.4174], ["Ga", 1.0, 0.3333, 0.4174], ["N", 0.0, 0.5, 0.4042], ["N", 0.1667, 0.8333, 0.4042], ["N", 0.0, 0.0, 0.4042], ["N", 0.1667, 0.3333, 0.4042], ["N", 0.3333, 0.6667, 0.4042], ["N", 0.3333, 0.1667, 0.4042], ["N", 0.5, 0.5, 0.4042], ["N", 0.6667, 0.8333, 0.4042], ["N", 0.5, 0.0, 0.4042], ["N", 0.6667, 0.3333, 0.4042], ["N", 0.8333, 0.6667, 0.4042], ["N", 0.8333, 0.1667, 0.4042], ["Ga", 0.0, 0.5, 0.3639], ["Ga", 0.1667, 0.8333, 0.3639], ["Ga", 0.0, 0.0, 0.3639], ["Ga", 0.1667, 0.3333, 0.3639], ["Ga", 0.3333, 0.6667, 0.3639], ["Ga", 0.3333, 0.1667, 0.3639], ["Ga", 0.5, 0.5, 0.3639], ["Ga", 0.6667, 0.8333, 0.3639], ["Ga", 0.5, 0.0, 0.3639], ["Ga", 0.6667, 0.3333, 0.3639], ["Ga", 0.8333, 0.6667, 0.3639], ["Ga", 0.8333, 0.1667, 0.3639], ["N", 0.1667, 0.6667, 0.3507], ["N", 0.3333, 1.0, 0.3507], ["N", 0.1667, 0.1667, 0.3507], ["N", 0.3333, 0.5, 0.3507], ["N", 0.5, 0.8333, 0.3507], ["N", 0.5, 0.3333, 0.3507], ["N", 0.6667, 0.6667, 0.3507], ["N", 0.8333, 1.0, 0.3507], ["N", 0.6667, 0.1667, 0.3507], ["N", 0.8333, 0.5, 0.3507], ["N", 0.0, 0.8333, 0.3507], ["N", 1.0, 0.3333, 0.3507], ["H", 0.3333, 1.0, 0.3297], ["H", 0.1667, 0.1667, 0.3297], ["H", 0.3333, 0.5, 0.3297], ["H", 0.5, 0.8333, 0.3297], ["H", 0.6667, 0.6667, 0.3297], ["H", 0.6667, 0.1667, 0.3297], ["H", 0.8333, 0.5, 0.3297], ["H", 0.0, 0.8333, 0.3297], ["H", 1.0, 0.3333, 0.3297], ["Ga", 0.0005, 0.5022, 0.9997], ["Ga", 0.1667, 0.8334, 0.9994], ["Ga", 0.999, 0.003, 0.0004], ["Ga", 0.1703, 0.3342, 0.9997], ["Ga", 0.3309, 0.6636, 0.001], ["Ga", 0.3325, 0.1639, 0.9991], ["Ga", 0.4988, 0.498, 0.9993], ["Ga", 0.6624, 0.8275, 0.9979], ["Ga", 0.5029, 0.9998, 0.0004], ["Ga", 0.6673, 0.3322, 0.0002], ["Ga", 0.8329, 0.6693, 0.0005], ["Ga", 0.8337, 0.1681, 0.9994], ["N", 0.1661, 0.6678, 0.0135], ["N", 0.3336, 0.9988, 0.0128], ["N", 0.1679, 0.1666, 0.0137], ["N", 0.3337, 0.4993, 0.0138], ["N", 0.4993, 0.8298, 0.013], ["N", 0.4994, 0.3306, 0.0124], ["N", 0.6647, 0.6643, 0.0134], ["N", 0.8282, 0.9975, 0.0121], ["N", 0.6701, 0.1695, 0.0141], ["N", 0.8328, 0.5011, 0.013], ["N", 0.001, 0.8357, 0.013], ["N", 0.002, 0.3351, 0.0124], ["Ga", 0.1667, 0.667, 0.0534], ["Ga", 0.3334, 0.0, 0.053], ["Ga", 0.1672, 0.1669, 0.0533], ["Ga", 0.3335, 0.4997, 0.0534], ["Ga", 0.5005, 0.8329, 0.053], ["Ga", 0.4998, 0.3329, 0.0529], ["Ga", 0.6661, 0.6664, 0.0531], ["Ga", 0.832, 0.9993, 0.0527], ["Ga", 0.6675, 0.1673, 0.0536], ["Ga", 0.8333, 0.5, 0.0532], ["Ga", 0.0005, 0.8338, 0.0532], ["Ga", 0.0005, 0.3336, 0.0528], ["N", 0.0, 0.5, 0.0667], ["N", 0.1667, 0.8333, 0.0667], ["N", 0.0, 0.0, 0.0667], ["N", 0.1667, 0.3333, 0.0667], ["N", 0.3333, 0.6667, 0.0667], ["N", 0.3333, 0.1667, 0.0667], ["N", 0.5, 0.5, 0.0667], ["N", 0.6667, 0.8333, 0.0667], ["N", 0.5, 0.0, 0.0667], ["N", 0.6667, 0.3333, 0.0667], ["N", 0.8333, 0.6667, 0.0667], ["N", 0.8333, 0.1667, 0.0667], ["Ga", 0.0, 0.5, 0.107], ["Ga", 0.1667, 0.8333, 0.107], ["Ga", 0.0, 0.0, 0.107], ["Ga", 0.1667, 0.3333, 0.107], ["Ga", 0.3333, 0.6667, 0.107], ["Ga", 0.3333, 0.1667, 0.107], ["Ga", 0.5, 0.5, 0.107], ["Ga", 0.6667, 0.8333, 0.107], ["Ga", 0.5, 0.0, 0.107], ["Ga", 0.6667, 0.3333, 0.107], ["Ga", 0.8333, 0.6667, 0.107], ["Ga", 0.8333, 0.1667, 0.107], ["N", 0.1667, 0.6667, 0.1202], ["N", 0.3333, 1.0, 0.1202], ["N", 0.1667, 0.1667, 0.1202], ["N", 0.3333, 0.5, 0.1202], ["N", 0.5, 0.8333, 0.1202], ["N", 0.5, 0.3333, 0.1202], ["N", 0.6667, 0.6667, 0.1202], ["N", 0.8333, 1.0, 0.1202], ["N", 0.6667, 0.1667, 0.1202], ["N", 0.8333, 0.5, 0.1202], ["N", 0.0, 0.8333, 0.1202], ["N", 1.0, 0.3333, 0.1202], ["Ga", 0.1667, 0.6667, 0.1605], ["Ga", 0.3333, 1.0, 0.1605], ["Ga", 0.1667, 0.1667, 0.1605], ["Ga", 0.3333, 0.5, 0.1605], ["Ga", 0.5, 0.8333, 0.1605], ["Ga", 0.5, 0.3333, 0.1605], ["Ga", 0.6667, 0.6667, 0.1605], ["Ga", 0.8333, 1.0, 0.1605], ["Ga", 0.6667, 0.1667, 0.1605], ["Ga", 0.8333, 0.5, 0.1605], ["Ga", 0.0, 0.8333, 0.1605], ["Ga", 1.0, 0.3333, 0.1605], ["N", 0.0, 0.5, 0.1736], ["N", 0.1667, 0.8333, 0.1736], ["N", 0.0, 0.0, 0.1736], ["N", 0.1667, 0.3333, 0.1736], ["N", 0.3333, 0.6667, 0.1736], ["N", 0.3333, 0.1667, 0.1736], ["N", 0.5, 0.5, 0.1736], ["N", 0.6667, 0.8333, 0.1736], ["N", 0.5, 0.0, 0.1736], ["N", 0.6667, 0.3333, 0.1736], ["N", 0.8333, 0.6667, 0.1736], ["N", 0.8333, 0.1667, 0.1736], ["Ga", 0.0, 0.5, 0.2139], ["Ga", 0.1667, 0.8333, 0.2139], ["Ga", 0.0, 0.0, 0.2139], ["Ga", 0.1667, 0.3333, 0.2139], ["Ga", 0.3333, 0.6667, 0.2139], ["Ga", 0.3333, 0.1667, 0.2139], ["Ga", 0.5, 0.5, 0.2139], ["Ga", 0.6667, 0.8333, 0.2139], ["Ga", 0.5, 0.0, 0.2139], ["Ga", 0.6667, 0.3333, 0.2139], ["Ga", 0.8333, 0.6667, 0.2139], ["Ga", 0.8333, 0.1667, 0.2139], ["N", 0.1667, 0.6667, 0.2271], ["N", 0.3333, 1.0, 0.2271], ["N", 0.1667, 0.1667, 0.2271], ["N", 0.3333, 0.5, 0.2271], ["N", 0.5, 0.8333, 0.2271], ["N", 0.5, 0.3333, 0.2271], ["N", 0.6667, 0.6667, 0.2271], ["N", 0.8333, 1.0, 0.2271], ["N", 0.6667, 0.1667, 0.2271], ["N", 0.8333, 0.5, 0.2271], ["N", 0.0, 0.8333, 0.2271], ["N", 1.0, 0.3333, 0.2271], ["H", 0.3333, 1.0, 0.2481], ["H", 0.1667, 0.1667, 0.2481], ["H", 0.3333, 0.5, 0.2481], ["H", 0.5, 0.8333, 0.2481], ["H", 0.6667, 0.6667, 0.2481], ["H", 0.6667, 0.1667, 0.2481], ["H", 0.8333, 0.5, 0.2481], ["H", 0.0, 0.8333, 0.2481], ["H", 1.0, 0.3333, 0.2481], ["Sn", 0.3104, 0.8113, 0.6398], ["O", 0.263, 0.7209, 0.7702], ["Sn", 0.1401, 0.9936, 0.94], ["O", 0.2628, 0.3798, 0.6622], ["O", 0.7705, 0.16, 0.714], ["O", 0.0664, 0.1179, 0.7704], ["O", 0.1865, 0.7924, 0.8639], ["O", 0.879, 0.6775, 0.8636], ["O", 0.436, 0.0889, 0.8669], ["O", 0.7286, 0.1594, 0.8661], ["O", 0.7074, 0.696, 0.7216], ["O", 0.7757, 0.0084, 0.6704], ["Sn", 0.0213, 0.273, 0.7635], ["O", 0.7476, 0.9283, 0.8542], ["O", 0.159, 0.8488, 0.6646], ["Sn", 0.5768, 0.5183, 0.8872], ["Sn", 0.4369, 0.8769, 0.7866], ["Al", 0.7736, 0.7665, 0.9341], ["O", 0.4743, 0.8928, 0.6641], ["Sn", 0.8276, 0.5155, 0.9408], ["O", 0.2164, 0.0788, 0.7214], ["O", 0.0467, 0.8592, 0.7713], ["O", 0.1709, 0.1749, 0.9197], ["O", 0.1663, 0.0597, 0.8339], ["O", 0.4153, 0.4019, 0.7173], ["Al", 0.6734, 0.1615, 0.9483], ["O", 0.0071, 0.4655, 0.6155], ["Sn", 0.9297, 0.1763, 0.6932], ["O", 0.9722, 0.3321, 0.6636], ["O", 0.841, 0.1887, 0.9608], ["O", 0.1412, 0.4119, 0.7911], ["O", 0.0307, 0.6244, 0.9147], ["Sn", 0.3576, 0.1033, 0.8293], ["Sn", 0.5187, 0.2822, 0.6439], ["O", 0.5429, 0.0178, 0.9647], ["O", 0.7424, 0.5463, 0.8162], ["Sn", 0.6539, 0.3665, 0.7939], ["O", 0.3427, 0.194, 0.6673], ["O", 0.1782, 0.3255, 0.9621], ["O", 0.0872, 0.2757, 0.7222], ["Sn", 0.5989, 0.5184, 0.7011], ["O", 0.0107, 0.6143, 0.8122], ["O", 0.4734, 0.9772, 0.6147], ["O", 0.357, 0.2023, 0.6151], ["Sn", 0.5539, 0.7797, 0.8424], ["O", 0.8013, 0.3723, 0.9113], ["O", 0.0657, 0.3807, 0.916], ["Sn", 0.0389, 0.9324, 0.7351], ["O", 0.5494, 0.9522, 0.7534], ["O", 0.7238, 0.5972, 0.9169], ["O", 0.841, 0.787, 0.6614], ["Sn", 0.3504, 0.8943, 0.8878], ["O", 0.073, 0.1293, 0.6751], ["Al", 0.9802, 0.4471, 0.8985], ["O", 0.6445, 0.7898, 0.9101], ["O", 0.3197, 0.155, 0.9605], ["Sn", 0.0338, 0.7792, 0.8885], ["O", 0.3053, 0.6453, 0.6165], ["Sn", 0.7035, 0.1479, 0.7517], ["Sn", 0.9024, 0.7047, 0.7938], ["Sn", 0.653, 0.6611, 0.6379], ["O", 0.0078, 0.543, 0.9623], ["O", 0.4751, 0.2892, 0.8142], ["O", 0.9981, 0.0162, 0.9626], ["O", 0.6001, 0.9486, 0.8149], ["Sn", 0.1671, 0.4662, 0.6418], ["O", 0.3797, 0.7066, 0.8173], ["Sn", 0.012, 0.2079, 0.9363], ["O", 0.6609, 0.4095, 0.8652], ["O", 0.9697, 0.1646, 0.8283], ["O", 0.1669, 0.8338, 0.9606], ["O", 0.6123, 0.4736, 0.6604], ["Sn", 0.1932, 0.1891, 0.6399], ["O", 0.5351, 0.6006, 0.8552], ["Sn", 0.7072, 0.9899, 0.8905], ["O", 0.9015, 0.9816, 0.7172], ["Sn", 0.9966, 0.799, 0.6377], ["O", 0.492, 0.3231, 0.9071], ["O", 0.6491, 0.7842, 0.9603], ["O", 0.2164, 0.9405, 0.9076], ["O", 0.3073, 0.6532, 0.963], ["O", 0.6822, 0.3669, 0.6148], ["O", 0.7694, 0.3132, 0.8192], ["Sn", 0.8377, 0.3713, 0.6412], ["O", 0.1451, 0.3076, 0.6143], ["Al", 0.1726, 0.6842, 0.9439], ["O", 0.8906, 0.3548, 0.7554], ["O", 0.0358, 0.5212, 0.7126], ["Sn", 0.6412, 0.0125, 0.6417], ["O", 0.1549, 0.8031, 0.6135], ["O", 0.5772, 0.6805, 0.6747], ["O", 0.8259, 0.1328, 0.7814], ["Sn", 0.8769, 0.5059, 0.7337], ["O", 0.5063, 0.5178, 0.6145], ["O", 0.5948, 0.2363, 0.7633], ["Sn", 0.7789, 0.1297, 0.8261], ["O", 0.8273, 0.6939, 0.6129], ["O", 0.9245, 0.582, 0.6557], ["Sn", 0.1787, 0.5967, 0.8014], ["Sn", 0.0685, 0.668, 0.6867], ["O", 0.7941, 0.1665, 0.6178], ["O", 0.0553, 0.9998, 0.6188], ["Sn", 0.751, 0.8391, 0.6928], ["Sn", 0.0182, 0.0391, 0.8087], ["O", 0.6892, 0.3294, 0.9613], ["O", 0.8631, 0.8442, 0.8103], ["O", 0.9537, 0.8501, 0.9187], ["O", 0.2077, 0.6358, 0.6646], ["O", 0.5036, 0.8672, 0.8744], ["Sn", 0.8542, 0.5036, 0.8444], ["O", 0.3382, 0.9581, 0.8051], ["O", 0.4131, 0.514, 0.9121], ["O", 0.9829, 0.4614, 0.8634], ["O", 0.326, 0.757, 0.9188], ["O", 0.6498, 0.2114, 0.6568], ["Sn", 0.2477, 0.2482, 0.7012], ["Sn", 0.3513, 0.3323, 0.9368], ["O", 0.7174, 0.4335, 0.7089], ["O", 0.48, 0.4891, 0.9619], ["O", 0.6046, 0.0933, 0.9139], ["O", 0.9914, 0.7394, 0.7175], ["O", 0.6582, 0.8391, 0.6189], ["Sn", 0.6149, 0.2402, 0.8873], ["Sn", 0.4652, 0.6907, 0.9349], ["O", 0.7951, 0.5455, 0.7666], ["O", 0.8671, 0.0574, 0.9142], ["O", 0.8289, 0.6736, 0.9624]]}, "structure_after_r2scan": {"lattice_angstrom": [[9.567, 5.524, 0.0], [-9.567, 5.524, 0.0], [0.0, 0.0, 48.558]], "sites_fractional": [["Ga", 0.0029, 0.4978, 0.5776], ["Ga", 0.1659, 0.8297, 0.5758], ["Ga", 0.0058, 0.9993, 0.5802], ["Ga", 0.1628, 0.3288, 0.5762], ["Ga", 0.3317, 0.6619, 0.5783], ["Ga", 0.3377, 0.1702, 0.5771], ["Ga", 0.5001, 0.5015, 0.5775], ["Ga", 0.6651, 0.8338, 0.5802], ["Ga", 0.4957, 0.9971, 0.577], ["Ga", 0.6677, 0.3359, 0.5769], ["Ga", 0.8305, 0.6667, 0.5757], ["Ga", 0.8294, 0.1659, 0.5801], ["N", 0.167, 0.6633, 0.5639], ["N", 0.3311, 0.0003, 0.5643], ["N", 0.1674, 0.1638, 0.5648], ["N", 0.3302, 0.4964, 0.5645], ["N", 0.4986, 0.8303, 0.565], ["N", 0.5024, 0.336, 0.5639], ["N", 0.6653, 0.67, 0.5641], ["N", 0.8366, 0.0007, 0.5674], ["N", 0.6639, 0.1655, 0.5648], ["N", 0.8372, 0.5015, 0.5647], ["N", 0.0005, 0.8341, 0.5644], ["N", 0.995, 0.3278, 0.5643], ["Ga", 0.1669, 0.6657, 0.5241], ["Ga", 0.3334, 0.0004, 0.5241], ["Ga", 0.1664, 0.1657, 0.5245], ["Ga", 0.3331, 0.5, 0.5244], ["Ga", 0.5, 0.8324, 0.5248], ["Ga", 0.5005, 0.3341, 0.5241], ["Ga", 0.666, 0.6677, 0.5243], ["Ga", 0.8339, 0.0002, 0.5258], ["Ga", 0.6667, 0.1665, 0.5246], ["Ga", 0.8343, 0.5002, 0.5243], ["Ga", 0.0002, 0.8343, 0.5243], ["Ga", 0.9986, 0.3321, 0.5244], ["N", 0.0, 0.5, 0.5111], ["N", 0.1667, 0.8333, 0.5111], ["N", 0.0, 0.0, 0.5111], ["N", 0.1667, 0.3333, 0.5111], ["N", 0.3333, 0.6667, 0.5111], ["N", 0.3333, 0.1667, 0.5111], ["N", 0.5, 0.5, 0.5111], ["N", 0.6667, 0.8333, 0.5111], ["N", 0.5, 0.0, 0.5111], ["N", 0.6667, 0.3333, 0.5111], ["N", 0.8333, 0.6667, 0.5111], ["N", 0.8333, 0.1667, 0.5111], ["Ga", 0.0, 0.5, 0.4708], ["Ga", 0.1667, 0.8333, 0.4708], ["Ga", 0.0, 0.0, 0.4708], ["Ga", 0.1667, 0.3333, 0.4708], ["Ga", 0.3333, 0.6667, 0.4708], ["Ga", 0.3333, 0.1667, 0.4708], ["Ga", 0.5, 0.5, 0.4708], ["Ga", 0.6667, 0.8333, 0.4708], ["Ga", 0.5, 0.0, 0.4708], ["Ga", 0.6667, 0.3333, 0.4708], ["Ga", 0.8333, 0.6667, 0.4708], ["Ga", 0.8333, 0.1667, 0.4708], ["N", 0.1667, 0.6667, 0.4577], ["N", 0.3333, 1.0, 0.4577], ["N", 0.1667, 0.1667, 0.4577], ["N", 0.3333, 0.5, 0.4577], ["N", 0.5, 0.8333, 0.4577], ["N", 0.5, 0.3333, 0.4577], ["N", 0.6667, 0.6667, 0.4577], ["N", 0.8333, 1.0, 0.4577], ["N", 0.6667, 0.1667, 0.4577], ["N", 0.8333, 0.5, 0.4577], ["N", 0.0, 0.8333, 0.4577], ["N", 1.0, 0.3333, 0.4577], ["Ga", 0.1667, 0.6667, 0.4174], ["Ga", 0.3333, 1.0, 0.4174], ["Ga", 0.1667, 0.1667, 0.4174], ["Ga", 0.3333, 0.5, 0.4174], ["Ga", 0.5, 0.8333, 0.4174], ["Ga", 0.5, 0.3333, 0.4174], ["Ga", 0.6667, 0.6667, 0.4174], ["Ga", 0.8333, 1.0, 0.4174], ["Ga", 0.6667, 0.1667, 0.4174], ["Ga", 0.8333, 0.5, 0.4174], ["Ga", 0.0, 0.8333, 0.4174], ["Ga", 1.0, 0.3333, 0.4174], ["N", 0.0, 0.5, 0.4042], ["N", 0.1667, 0.8333, 0.4042], ["N", 0.0, 0.0, 0.4042], ["N", 0.1667, 0.3333, 0.4042], ["N", 0.3333, 0.6667, 0.4042], ["N", 0.3333, 0.1667, 0.4042], ["N", 0.5, 0.5, 0.4042], ["N", 0.6667, 0.8333, 0.4042], ["N", 0.5, 0.0, 0.4042], ["N", 0.6667, 0.3333, 0.4042], ["N", 0.8333, 0.6667, 0.4042], ["N", 0.8333, 0.1667, 0.4042], ["Ga", 0.0, 0.5, 0.3639], ["Ga", 0.1667, 0.8333, 0.3639], ["Ga", 0.0, 0.0, 0.3639], ["Ga", 0.1667, 0.3333, 0.3639], ["Ga", 0.3333, 0.6667, 0.3639], ["Ga", 0.3333, 0.1667, 0.3639], ["Ga", 0.5, 0.5, 0.3639], ["Ga", 0.6667, 0.8333, 0.3639], ["Ga", 0.5, 0.0, 0.3639], ["Ga", 0.6667, 0.3333, 0.3639], ["Ga", 0.8333, 0.6667, 0.3639], ["Ga", 0.8333, 0.1667, 0.3639], ["N", 0.1667, 0.6667, 0.3507], ["N", 0.3333, 1.0, 0.3507], ["N", 0.1667, 0.1667, 0.3507], ["N", 0.3333, 0.5, 0.3507], ["N", 0.5, 0.8333, 0.3507], ["N", 0.5, 0.3333, 0.3507], ["N", 0.6667, 0.6667, 0.3507], ["N", 0.8333, 1.0, 0.3507], ["N", 0.6667, 0.1667, 0.3507], ["N", 0.8333, 0.5, 0.3507], ["N", 0.0, 0.8333, 0.3507], ["N", 1.0, 0.3333, 0.3507], ["H", 0.3333, 1.0, 0.3297], ["H", 0.1667, 0.1667, 0.3297], ["H", 0.3333, 0.5, 0.3297], ["H", 0.5, 0.8333, 0.3297], ["H", 0.6667, 0.6667, 0.3297], ["H", 0.6667, 0.1667, 0.3297], ["H", 0.8333, 0.5, 0.3297], ["H", 0.0, 0.8333, 0.3297], ["H", 1.0, 0.3333, 0.3297], ["Ga", 0.0008, 0.5045, 0.9996], ["Ga", 0.1671, 0.8359, 0.9996], ["Ga", 0.9994, 0.0055, 0.0007], ["Ga", 0.1707, 0.3362, 0.0], ["Ga", 0.3313, 0.6656, 0.0009], ["Ga", 0.3335, 0.1661, 0.9995], ["Ga", 0.5, 0.4978, 0.0001], ["Ga", 0.6622, 0.8281, 0.9986], ["Ga", 0.5034, 0.0009, 0.0002], ["Ga", 0.6673, 0.3341, 0.0005], ["Ga", 0.8333, 0.6717, 0.0009], ["Ga", 0.8348, 0.1698, 0.9994], ["N", 0.1665, 0.6697, 0.0134], ["N", 0.3347, 0.0004, 0.0127], ["N", 0.1686, 0.1688, 0.0137], ["N", 0.3348, 0.5016, 0.0136], ["N", 0.4995, 0.8313, 0.013], ["N", 0.5, 0.3305, 0.0132], ["N", 0.6652, 0.6657, 0.0137], ["N", 0.8283, 0.9991, 0.0122], ["N", 0.6708, 0.1708, 0.0138], ["N", 0.8333, 0.5031, 0.0129], ["N", 0.0017, 0.8381, 0.013], ["N", 0.0025, 0.3373, 0.0123], ["Ga", 0.1667, 0.6673, 0.0534], ["Ga", 0.3336, 0.0002, 0.053], ["Ga", 0.1673, 0.1672, 0.0535], ["Ga", 0.3335, 0.5001, 0.0535], ["Ga", 0.5004, 0.8331, 0.0532], ["Ga", 0.4999, 0.3327, 0.0533], ["Ga", 0.6662, 0.6666, 0.0534], ["Ga", 0.832, 0.9996, 0.0529], ["Ga", 0.6675, 0.1674, 0.0535], ["Ga", 0.8332, 0.5003, 0.0533], ["Ga", 0.0006, 0.8341, 0.0533], ["Ga", 0.0004, 0.3339, 0.0529], ["N", 0.0, 0.5, 0.0667], ["N", 0.1667, 0.8333, 0.0667], ["N", 0.0, 0.0, 0.0667], ["N", 0.1667, 0.3333, 0.0667], ["N", 0.3333, 0.6667, 0.0667], ["N", 0.3333, 0.1667, 0.0667], ["N", 0.5, 0.5, 0.0667], ["N", 0.6667, 0.8333, 0.0667], ["N", 0.5, 0.0, 0.0667], ["N", 0.6667, 0.3333, 0.0667], ["N", 0.8333, 0.6667, 0.0667], ["N", 0.8333, 0.1667, 0.0667], ["Ga", 0.0, 0.5, 0.107], ["Ga", 0.1667, 0.8333, 0.107], ["Ga", 0.0, 0.0, 0.107], ["Ga", 0.1667, 0.3333, 0.107], ["Ga", 0.3333, 0.6667, 0.107], ["Ga", 0.3333, 0.1667, 0.107], ["Ga", 0.5, 0.5, 0.107], ["Ga", 0.6667, 0.8333, 0.107], ["Ga", 0.5, 0.0, 0.107], ["Ga", 0.6667, 0.3333, 0.107], ["Ga", 0.8333, 0.6667, 0.107], ["Ga", 0.8333, 0.1667, 0.107], ["N", 0.1667, 0.6667, 0.1202], ["N", 0.3333, 1.0, 0.1202], ["N", 0.1667, 0.1667, 0.1202], ["N", 0.3333, 0.5, 0.1202], ["N", 0.5, 0.8333, 0.1202], ["N", 0.5, 0.3333, 0.1202], ["N", 0.6667, 0.6667, 0.1202], ["N", 0.8333, 1.0, 0.1202], ["N", 0.6667, 0.1667, 0.1202], ["N", 0.8333, 0.5, 0.1202], ["N", 0.0, 0.8333, 0.1202], ["N", 1.0, 0.3333, 0.1202], ["Ga", 0.1667, 0.6667, 0.1605], ["Ga", 0.3333, 1.0, 0.1605], ["Ga", 0.1667, 0.1667, 0.1605], ["Ga", 0.3333, 0.5, 0.1605], ["Ga", 0.5, 0.8333, 0.1605], ["Ga", 0.5, 0.3333, 0.1605], ["Ga", 0.6667, 0.6667, 0.1605], ["Ga", 0.8333, 1.0, 0.1605], ["Ga", 0.6667, 0.1667, 0.1605], ["Ga", 0.8333, 0.5, 0.1605], ["Ga", 0.0, 0.8333, 0.1605], ["Ga", 1.0, 0.3333, 0.1605], ["N", 0.0, 0.5, 0.1736], ["N", 0.1667, 0.8333, 0.1736], ["N", 0.0, 0.0, 0.1736], ["N", 0.1667, 0.3333, 0.1736], ["N", 0.3333, 0.6667, 0.1736], ["N", 0.3333, 0.1667, 0.1736], ["N", 0.5, 0.5, 0.1736], ["N", 0.6667, 0.8333, 0.1736], ["N", 0.5, 0.0, 0.1736], ["N", 0.6667, 0.3333, 0.1736], ["N", 0.8333, 0.6667, 0.1736], ["N", 0.8333, 0.1667, 0.1736], ["Ga", 0.0, 0.5, 0.2139], ["Ga", 0.1667, 0.8333, 0.2139], ["Ga", 0.0, 0.0, 0.2139], ["Ga", 0.1667, 0.3333, 0.2139], ["Ga", 0.3333, 0.6667, 0.2139], ["Ga", 0.3333, 0.1667, 0.2139], ["Ga", 0.5, 0.5, 0.2139], ["Ga", 0.6667, 0.8333, 0.2139], ["Ga", 0.5, 0.0, 0.2139], ["Ga", 0.6667, 0.3333, 0.2139], ["Ga", 0.8333, 0.6667, 0.2139], ["Ga", 0.8333, 0.1667, 0.2139], ["N", 0.1667, 0.6667, 0.2271], ["N", 0.3333, 1.0, 0.2271], ["N", 0.1667, 0.1667, 0.2271], ["N", 0.3333, 0.5, 0.2271], ["N", 0.5, 0.8333, 0.2271], ["N", 0.5, 0.3333, 0.2271], ["N", 0.6667, 0.6667, 0.2271], ["N", 0.8333, 1.0, 0.2271], ["N", 0.6667, 0.1667, 0.2271], ["N", 0.8333, 0.5, 0.2271], ["N", 0.0, 0.8333, 0.2271], ["N", 1.0, 0.3333, 0.2271], ["H", 0.3333, 1.0, 0.2481], ["H", 0.1667, 0.1667, 0.2481], ["H", 0.3333, 0.5, 0.2481], ["H", 0.5, 0.8333, 0.2481], ["H", 0.6667, 0.6667, 0.2481], ["H", 0.6667, 0.1667, 0.2481], ["H", 0.8333, 0.5, 0.2481], ["H", 0.0, 0.8333, 0.2481], ["H", 1.0, 0.3333, 0.2481], ["Sn", 0.3073, 0.8092, 0.6394], ["O", 0.2612, 0.7417, 0.7715], ["Sn", 0.1413, 0.0027, 0.9405], ["O", 0.2615, 0.3818, 0.662], ["O", 0.7696, 0.1586, 0.7151], ["O", 0.0789, 0.1464, 0.7741], ["O", 0.188, 0.805, 0.864], ["O", 0.8824, 0.6945, 0.8637], ["O", 0.4387, 0.1043, 0.8672], ["O", 0.7282, 0.1732, 0.8662], ["O", 0.7, 0.6982, 0.7214], ["O", 0.7705, 0.0108, 0.6707], ["Sn", 0.0222, 0.2863, 0.7641], ["O", 0.7462, 0.9362, 0.8543], ["O", 0.154, 0.8451, 0.6647], ["Sn", 0.5751, 0.5296, 0.8881], ["Sn", 0.4352, 0.8967, 0.7877], ["Al", 0.7741, 0.7736, 0.9349], ["O", 0.47, 0.8908, 0.664], ["Sn", 0.8268, 0.522, 0.9414], ["O", 0.2129, 0.0818, 0.7214], ["O", 0.0417, 0.8588, 0.7682], ["O", 0.1743, 0.1857, 0.92], ["O", 0.1705, 0.0834, 0.8364], ["O", 0.4104, 0.4052, 0.717], ["Al", 0.6749, 0.1659, 0.9487], ["O", 0.0051, 0.4645, 0.6154], ["Sn", 0.9274, 0.1778, 0.6935], ["O", 0.9699, 0.3326, 0.6638], ["O", 0.8429, 0.1925, 0.9606], ["O", 0.1398, 0.4317, 0.7909], ["O", 0.0325, 0.6359, 0.9147], ["Sn", 0.3601, 0.125, 0.8304], ["Sn", 0.5167, 0.2833, 0.6439], ["O", 0.5447, 0.0181, 0.9643], ["O", 0.7433, 0.5653, 0.8164], ["Sn", 0.6554, 0.3842, 0.7941], ["O", 0.3413, 0.1961, 0.6676], ["O", 0.1813, 0.3353, 0.9623], ["O", 0.0842, 0.2775, 0.7225], ["Sn", 0.5939, 0.5203, 0.7009], ["O", 0.0121, 0.6327, 0.8128], ["O", 0.4702, 0.9765, 0.6146], ["O", 0.3551, 0.2015, 0.6152], ["Sn", 0.552, 0.7926, 0.8432], ["O", 0.804, 0.3856, 0.9109], ["O", 0.0683, 0.394, 0.9159], ["Sn", 0.0352, 0.9252, 0.7317], ["O", 0.5481, 0.9641, 0.7547], ["O", 0.7253, 0.6075, 0.917], ["O", 0.8391, 0.7893, 0.6615], ["Sn", 0.3512, 0.9088, 0.8878], ["O", 0.0705, 0.1312, 0.6749], ["Al", 0.9832, 0.4607, 0.8983], ["O", 0.65, 0.8092, 0.9108], ["O", 0.3192, 0.1584, 0.9609], ["Sn", 0.0357, 0.7916, 0.889], ["O", 0.3038, 0.6448, 0.6163], ["Sn", 0.7031, 0.1585, 0.7523], ["Sn", 0.9053, 0.7213, 0.7939], ["Sn", 0.6512, 0.6613, 0.6376], ["O", 0.0074, 0.5494, 0.9623], ["O", 0.4775, 0.3089, 0.8147], ["O", 0.9981, 0.0233, 0.9629], ["O", 0.5962, 0.9663, 0.8162], ["Sn", 0.1643, 0.4648, 0.6412], ["O", 0.3784, 0.7216, 0.8183], ["Sn", 0.0165, 0.2206, 0.936], ["O", 0.662, 0.4243, 0.8657], ["O", 0.9663, 0.1836, 0.8312], ["O", 0.1666, 0.8403, 0.9606], ["O", 0.611, 0.4739, 0.6606], ["Sn", 0.1922, 0.1901, 0.6399], ["O", 0.5299, 0.6131, 0.8568], ["Sn", 0.7112, 0.0049, 0.8902], ["O", 0.8987, 0.9806, 0.7165], ["Sn", 0.9947, 0.8017, 0.6376], ["O", 0.4917, 0.3331, 0.9072], ["O", 0.6457, 0.7842, 0.9608], ["O", 0.2186, 0.9552, 0.9076], ["O", 0.3088, 0.6621, 0.9627], ["O", 0.6794, 0.365, 0.6148], ["O", 0.7697, 0.3312, 0.8194], ["Sn", 0.8341, 0.3669, 0.6406], ["O", 0.1425, 0.3061, 0.6142], ["Al", 0.1715, 0.6917, 0.9441], ["O", 0.8891, 0.3636, 0.7553], ["O", 0.031, 0.5214, 0.7131], ["Sn", 0.6368, 0.0114, 0.6414], ["O", 0.1523, 0.8029, 0.6136], ["O", 0.5729, 0.6816, 0.6738], ["O", 0.8257, 0.1459, 0.7826], ["Sn", 0.8742, 0.5145, 0.7337], ["O", 0.5055, 0.5151, 0.6146], ["O", 0.5939, 0.244, 0.7653], ["Sn", 0.7766, 0.1479, 0.8261], ["O", 0.8258, 0.695, 0.613], ["O", 0.917, 0.5759, 0.6553], ["Sn", 0.1794, 0.6147, 0.8024], ["Sn", 0.0622, 0.6596, 0.6854], ["O", 0.792, 0.1668, 0.6178], ["O", 0.0536, 0.0002, 0.6191], ["Sn", 0.7447, 0.8402, 0.6923], ["Sn", 0.0222, 0.0651, 0.8115], ["O", 0.6915, 0.3331, 0.9615], ["O", 0.8766, 0.8665, 0.8106], ["O", 0.9546, 0.8592, 0.9194], ["O", 0.2057, 0.6334, 0.6642], ["O", 0.504, 0.8792, 0.8753], ["Sn", 0.854, 0.5202, 0.8448], ["O", 0.3378, 0.98, 0.8058], ["O", 0.419, 0.5297, 0.9144], ["O", 0.9837, 0.4775, 0.8632], ["O", 0.3256, 0.7704, 0.9188], ["O", 0.6455, 0.2092, 0.657], ["Sn", 0.2436, 0.251, 0.7012], ["Sn", 0.3538, 0.34, 0.9379], ["O", 0.7085, 0.4337, 0.7107], ["O", 0.493, 0.4786, 0.9632], ["O", 0.6081, 0.1059, 0.9141], ["O", 0.9826, 0.7348, 0.7151], ["O", 0.6549, 0.839, 0.6189], ["Sn", 0.6173, 0.2547, 0.888], ["Sn", 0.4684, 0.7134, 0.9343], ["O", 0.7971, 0.5576, 0.767], ["O", 0.8775, 0.0757, 0.912], ["O", 0.8302, 0.6805, 0.9627]]}, "definitions": "The barrier for holes is the channel's valence edge less the insulator's, and that for electrons is the insulator's conduction edge less the channel's. By our own rule, the glass's valence edge passes over one filled level for every 20 anions, which in oxides usually puts it 0.2 to 0.7 eV under the highest, and with nitrogen can put it further. Its conduction edge passes over up to as many empty levels that are spread over fewer than ten atoms.", "run_times": ["r²SCAN and HSE06 on the channel's crystal (4 atoms): 11 s on 16 vCPUs (Intel Xeon).", "melt, quench and vibrations of the glass with PET-MAD, 6 runs (112 atoms): 1,582 to 2,910 s each on 4 vCPUs (AMD EPYC, Intel Xeon).", "r²SCAN relaxation of the glass in the DFT code, 6 runs (112 atoms): 161 to 542 s each on 16 vCPUs (AMD EPYC).", "levels of the glass in the DFT code, once with HSE06 and twice with dielectric-dependent PBE0, 6 runs (112 atoms): 300 to 754 s each on 16 vCPUs (AMD EPYC, Intel Xeon).", "melt and quench of the insulator on the channel with PET-MAD, 10 runs (295 atoms): 721 to 1,666 s each on 16 vCPUs (AMD EPYC, Intel Xeon).", "r²SCAN relaxation of the stack in the DFT code, 10 runs (385 atoms): 382 to 827 s each on 16 vCPUs (AMD EPYC, Intel Xeon)."]}